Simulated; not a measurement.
{"formula": "Ag3Sn", "space_group": "Imm2", "property": "surface energy and work function", "of": {"face": "(0 1 0)", "terminations": ["AgSn, with Ag at 2.32 Å beneath it as cut", "Ag, with Ag at 0.08 Å beneath it as cut"]}, "method": {"name": "r²SCAN on a slab", "program": "dft", "known_error": "In our r²SCAN tests, work functions were 0.2 eV too low on average and up to 0.7 (37 faces of 16 crystals), and five elements' mean surface energies within 21% of measurement; compounds' are untested."}, "notes": ["The surface stress is rough: in our test on one face of a metal, it went from 0.8 to 1.9 N/m with the mesh and the thickness.", "The cut breaks 18.6 Ag–Ag (2.93 to 2.95 Å) and 18.6 Ag–Sn (2.91 to 2.98 Å) bonds per nm², for the two new faces together.", "The slab's two sides differ, so its energy and stress are their means, and any pair of numbers is in the order of the terminations.", "The slab is bare and stoichiometric. A learned potential (PET-OMat) chose its cut and starting positions, from which r²SCAN relaxed it, with its middle held. A reconstruction may have been missed, and no other thickness was tried.", "The values leave out spin–orbit coupling.", "The remaining notes are on the crystal's structure and ground state.", "r²SCAN puts grey tin, the reference for Sn, about 0.1 eV per atom too far below white tin, the metal (against the real difference in Mehl et al., arXiv:2010.07168). So a metal's formation energy can be about 0.1 eV too high for each Sn atom, as our fit to measured intermetallics also finds, with a wide scatter. That changes its energy above the hull only where elemental Sn is a competing phase."], "caution": "The crystal's structure or ground state is in some doubt; see the notes after the results.", "values": {"mean_surface_energy_J_per_m2": 0.75, "work_function_eV": [4.28, 4.5], "mean_tensile_surface_stress_averaged_over_directions_N_per_m": 1.9, "outer_atoms_move_out_from_slab_middle_A": [{"Ag": -0.07, "Sn": 0.08}, {"Ag": 0.02}]}, "structure": {"cell": {"a": 3.149, "b": 9.442, "c": 5.113}, "sites": [["Ag", "2a", 0, 0, 0], ["Ag", "4d", 0, 0.2545, 0.3347], ["Sn", "2b", 0, 0.5, 0.9918]], "relaxed_in": "r²SCAN", "starting_structure": "a calculated one from the Alexandria database", "slab": {"atoms": 12, "thickness_A": 14.2, "surface_cell": {"a": 3.15, "b": 5.11, "gamma": 90.0}}}, "ground_state": {"method": "r²SCAN", "program": "dft", "energy_above_hull_meV_per_atom": 61, "magnetic_order": "none"}, "notes_on_the_results": {"notes": ["The remaining notes are on the crystal's structure and ground state.", "Another structure of this formula, one built by analogy in space group Cmcm, lies 43 meV per atom below the crystal.", "Another structure of this formula, a measured one (COD 9011118) in space group Pmmn, lies 41 meV per atom below the crystal."]}, "run_times": {"this_property": ["The learned potential PET-OMat, first guess at the structure, which DFT may not use (4 atoms): 11 s on 4 vCPUs (AMD EPYC).", "The learned potential PET-OMat, screening and relaxations of candidate slabs, 3 runs (at most 112 atoms): from 23 s (1 face) to 99 s (13 faces) on 16 vCPUs (Intel Xeon), summing to 2.4 min.", "r²SCAN relaxation in a fixed cell, 4 runs (cell with vacuum): from 18 s (12 atoms, 96 k-points, 4 steps) to 54 s (24 atoms, 49 k-points, 6 steps) on 16 vCPUs (AMD EPYC), summing to 2.0 min.", "r²SCAN single point, 4 runs (cell with vacuum): from 22 s (12 atoms, 198 k-points) to 54 s (24 atoms, 100 k-points) on 16 vCPUs (AMD EPYC), summing to 2.4 min.", "r²SCAN single point, 3 runs (4 atoms): from 46 s (2,500 k-points) to 94 s (2,700 k-points) on 4 vCPUs (AMD EPYC), summing to 3.6 min.", "Together these used 2.1 vCPU-hours.", "These runs were for 4 cuts of its faces together."]}}